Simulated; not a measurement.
{"formula": "Bi3Se2S2Cl", "space_group": "C2/m", "property": "spin–orbit splittings at the band edges", "method": {"name": "r²SCAN with spin–orbit coupling", "program": "dft", "known_error": "In our tests on 11 semiconductors with no atom heavier than tellurium, r²SCAN's split-off energies were typically 5% under the measured ones (in Carrier and Wei, arXiv:cond-mat/0403409), while its gaps are usually too narrow, and its spin splittings have had only one test against measurement (Sakano et al., arXiv:1205.3005)."}, "notes": ["The bands, and so the gap, were made self-consistent with spin–orbit coupling, with no atom moved.", "The crystal has an inversion, which with time reversal keeps every level twofold, so no band's spins are split.", "Coordinates of k are in the reciprocal axes of the conventional cell.", "The remaining notes are on the crystal's structure and ground state.", "The ground state's two gaps alone don't show whether spin–orbit coupling has inverted the bands.", "Without spin–orbit coupling, the gap in r²SCAN+rVV10 of a compound of Pb, Bi or Po can be far wider than the real one, as it is in PbTe and Bi₂Te₃.", "With spin–orbit coupling a gap in r²SCAN+rVV10 is usually too narrow, unless the bands are inverted, so it needn't be nearer the real one than the gap without."], "caution": "Some of these results are doubtful; see the notes after them.", "values": {"r²SCAN_gap_without_the_coupling_eV": 0.65, "r²SCAN_gap_with_the_coupling_eV": 0.12, "valence_top_at": "near k = (0, 0.24, 0.5)", "conduction_bottom_at": "zone-boundary point k = (1, 0, −0.5)", "valence_spin_splitting_meV": 0, "valence_spin_splitting_coefficient_α_eV_Å": 0, "conduction_spin_splitting_meV": 0, "conduction_spin_splitting_coefficient_α_eV_Å": 0}, "structure": {"cell": {"a": 12.79, "b": 4.043, "c": 8.71, "beta": 112.96}, "sites": [["Bi", "2a", 0, 0, 0], ["Bi", "4i", 0.2018, 0, 0.7269], ["Se", "4i", 0.1674, 0, 0.3347], ["S", "4i", 0.3638, 0, 0.0505], ["Cl", "2d", 0, 0.5, 0.5]], "relaxed_in": "r²SCAN+rVV10", "starting_structure": "a calculated one, made by putting other elements into a structure from the Materials Project or the Crystallography Open Database and relaxing it with the learned potential PET-OMat"}, "ground_state": {"method": "r²SCAN+rVV10", "program": "dft", "energy_above_hull_meV_per_atom": 27, "magnetic_order": "none"}, "notes_on_the_results": {"notes": ["In so narrow a gap the coupling may have inverted the bands, which this calculation doesn't check.", "Without the coupling, neither edge is a threefold level that lies clear of the other bands, so no split-off energy is given.", "The remaining notes are on the crystal's structure and ground state.", "The crystal's relaxation moved far from the starting structure."]}, "run_times": {"this_property": ["r²SCAN single point, 2 runs (8 atoms): 10 s (60 k-points) and 20 s (200 k-points) on 4 vCPUs (Intel Xeon).", "r²SCAN single point with band energies (8 atoms, 108 k-points, bands at 198 k-points): 13 s on 16 vCPUs (Intel Xeon).", "r²SCAN single point with band energies, 2 runs (8 atoms, 108 k-points): 10 s (bands at 11 k-points) and 22 s (bands at 59 k-points) on 4 vCPUs (Intel Xeon).", "r²SCAN+SOC single point with band energies (8 atoms, 81 k-points, with a search for the band edges over many further k-points): 12 s on 16 vCPUs (Intel Xeon).", "Together these used 11 vCPU-minutes."]}}